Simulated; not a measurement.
{"formula": "YbIrF6", "space_group": "Fm-3m", "property": "relaxed structure and formation energy", "method": {"name": "r²SCAN", "program": "our DFT code", "known_error": "On oxides and halides in our tests, it missed measured formation enthalpies by 0.07 eV per atom and volumes by 1% on average. Its competing phases and elements may have used any of our builds. Put on one zero, their energies agreed within 0.13 meV per atom in nine of ten, but about one magnetic run in fifty ended in another state."}, "notes": ["A learned potential took the relaxation's first steps, and DFT finished it. No distortion of lower symmetry was looked for, except any that an order of spins or orbitals brings, so the crystal may be unstable against one.", "The values with spin–orbit coupling rest on a further run, with no atom moved and the spins started along c. All the others leave it out. In our tests on six compounds, our DFT code and VASP differed by 0.01 eV per atom on average in the coupling's effect on the formation energy.", "The hull is built from a list of measured and predicted phases of these elements, in the same method. Most of those were relaxed by a learned potential and then loosely by DFT, which in a few left the potential's cell as it was.", "In our tests the cohesive energies of 22 transition metals missed by 0.4 eV per atom on average, and a compound carries its elements' errors in proportion.", "The formation energy is relative to fcc Yb, fcc Ir and F₂ molecules.", "Our list of phases has no other structure of this formula, so none was compared.", "r²SCAN binds trivalent Yb too weakly, by about 0.6 eV for each Yb atom beyond its usual error, and divalent YbCl₂ by 0.4, in our tests against measurement. It also puts Yb's filled 4f levels too high, which narrows the gap of a compound of divalent Yb or closes it.", "Its two gaps alone don't show whether spin–orbit coupling has inverted the bands.", "Beside the open 4f shell of trivalent Ce, Eu or Yb, the gap in r²SCAN usually opens at the 4f levels, and was 4 to 8 times too narrow in our tests on five oxides.", "r²SCAN can choose the wrong magnetic order, or give one to a crystal that really has none."], "caution": "Some of these results are doubtful; see the notes after them.", "structure": {"cell": {"a": 8.28}, "sites": [["Yb", "4a", 0, 0, 0], ["Ir", "4b", 0.5, 0.5, 0.5], ["F", "24e", 0.2599, 0, 0]], "relaxed_in": "r²SCAN", "before_relaxation": {"source": "a calculated one from the Alexandria database", "space_group": "Fm-3m", "cell": {"a": 8.329}, "sites": [["Yb", "4a", 0, 0, 0], ["Ir", "4b", 0.5, 0.5, 0.5], ["F", "24e", 0.2646, 0, 0]]}}, "values": {"formation_energy_eV_per_atom": -2.774, "energy_above_hull_meV_per_atom": 60, "cohesive_energy_eV_per_atom": 4.58, "band_gap_eV": 0.09, "gap_is_direct": false, "least_direct_gap_eV": 0.1, "density_g_per_cm3": 5.61, "volume_Å3_per_atom": 17.74, "magnetic_order": "ferromagnetic", "kind_of_order_is_decided_in_this_method": false, "net_moment_μB_per_formula_unit": 1.0, "formation_energy_with_spin_orbit_eV_per_atom": -2.809, "band_gap_with_spin_orbit_eV": 0.06, "dimensions_of_bonding": 3, "is_polar": false, "nearest_neighbours_Å": {"Ir–F": 1.99, "Yb–F": 2.15}, "neighbours": {"Yb": "6 F at 2.15 Å [YbF₆ octahedron]", "Ir": "6 F at 1.99 Å [IrF₆ octahedron]", "F": "1 Ir at 1.99 Å and 1 Yb at 2.15 Å"}, "lowest_mixture_of_other_formulas": [{"formula": "YbIrF7", "space_group": "P2_1", "share_of_atoms": 0.844, "formation_energy_eV_per_atom": -2.748, "structure_is_by_analogy": true}, {"formula": "YbF3", "space_group": "Pnma", "share_of_atoms": 0.125, "formation_energy_eV_per_atom": -4.123, "structure_is_from": "the Materials Project"}, {"formula": "Ir", "share_of_atoms": 0.031}], "energy_above_that_mixture_meV_per_atom": 60}, "notes_on_the_results": {"notes": ["Through its 6 F, Yb shares corners with 6 Ir. Through its 6 F, Ir shares corners with 6 Yb.", "The magnetic order is undecided, since the lowest states are too close to rank with confidence.", "A distortion to a lower symmetry strains the crystal by up to 0.5% and shifts atoms by up to 0.01 Å, which is averaged out in the structure that is given.", "The band gap is indirect, from X to a point near k = (0.51, 0.23, 0.23). Both edges of the gap belong to the minority spin. The least direct gap within one spin lies at X. Here k is in the reciprocal axes of the conventional cell."]}, "run_times": {"relaxation_and_ground_state": ["The learned potential PET-MAD, first guess at the structure, which DFT may not use (8 atoms): 14 s on 4 vCPUs (AMD EPYC).", "Our DFT code, r²SCAN single point, 16 runs: from 15 s (8 atoms, 5×5×5 k-mesh, spin-polarised, light settings) to 92 s (16 atoms, 108 k-points, spin-polarised, light settings) on 4 vCPUs (Intel Xeon), summing to 11 min.", "Our DFT code, r²SCAN relaxation, 8 runs (spin-polarised): from 30 s (8 atoms, 7×7×7 k-mesh, 5 steps) to 20 min (16 atoms, 288 k-points, 4 steps) on 16 vCPUs, summing to 58 min.", "Our DFT code, r²SCAN single point, 7 runs (8 atoms, spin-polarised, light settings): from 9 s to 26 s (both of those: 5×5×5 k-mesh) on 4 vCPUs (Intel Xeon), summing to 1.8 min.", "Our DFT code, r²SCAN single point, 4 runs (16 atoms, spin-polarised): from 13 s to 32 s (both of those: 108 k-points, light settings) on 16 vCPUs (Intel Xeon), summing to 85 s.", "Our DFT code, r²SCAN relaxation, with its SCF unconverged, 2 runs (16 atoms, spin-polarised): 1.7 min (150 k-points) and 1.9 min (288 k-points) on 16 vCPUs (Intel Xeon).", "Our DFT code, r²SCAN relaxation, 2 runs (8 atoms, spin-polarised): 13 s (7×7×7 k-mesh, 6 steps) and 19 s (9×9×9 k-mesh, 2 steps) on 16 vCPUs (Intel Xeon).", "Our DFT code, r²SCAN single point with band energies, 2 runs (8 atoms, 9×9×9 k-mesh, spin-polarised): 14 s (bands at 165 k-points) and 14 s (bands at 36 k-points) on 16 vCPUs.", "Our DFT code, r²SCAN single point with band energies (8 atoms, 6×6×6 k-mesh, bands at 16 k-points, spin-polarised): 21 s on 4 vCPUs (Intel Xeon).", "Our DFT code, r²SCAN+SOC single point with band energies, 2 runs (8 atoms, 6×6×6 k-mesh): 32 s (bands at 16 k-points) and 49 s (with a search for the band edges over many further k-points) on 16 vCPUs.", "Together these used 18 vCPU-hours."]}}